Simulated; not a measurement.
{"film": "amorphous Si₄O₅N₂", "guest": "Bi", "method": "Plane-wave PAW DFT in our DFT code, at Γ, in fixed periodic cells with one added atom of the guest. Many starts were proposed by a learned potential, and r²SCAN found every structure here, with a cutoff of 330 eV, coarse grids and a held total spin. Energies are single points at those structures, with a free spin and the program's search for lower electronic states, in r²SCAN, r²SCAN+rVV10 and PBEsol at 570 eV, and in HSE06 and DD-PBE0 at 510 eV. (The cutoffs are smooth, and the program's warnings quote their upper ends, 10% higher.) Another method may prefer another site, spin or path than r²SCAN's. DD-PBE0 is PBE0 with 1/ε∞ of exact exchange, here 0.39. A full shell with a wide gap was tested for a magnetic state only in r²SCAN. There is no spin–orbit coupling, and no thermal or zero-point term. A cell's highest filled and lowest empty Kohn–Sham levels are given where they lie at the guest, shifted for its images, which can put them outside the gap.", "cells": "The film is modelled by 6 periodic cells, with no surface, which were chosen from 32 for a low energy, a wide gap and few dangling bonds. First learned NEP potentials quenched them from the melt at a median rate of about 4 K/ps and a chosen density, with springs against gas molecules, and the learned PET-MAD-S 1.6 annealed those. r²SCAN, in an earlier build of our DFT code, then aged each by keeping whichever of over 100 local disturbances lowered it, and r²SCAN+rVV10 relaxed it to zero stress. This record uses 2 of them.", "check_against_measurements": "We found no measured energy of solution or charge level to check these against. Ten ions' bonds in silica, two silicate glasses and As₂Se₃ were a mean of 3.7% from those in X-ray absorption, and mostly too long, which missed our mark of 3%. The measured ions have compensating charges nearby, which these lack, and six are in a glass of another composition.", "known_errors": "Cells scatter by a median 0.14 eV, and in 10 trials another seed's first search moved the stablest energy by a mean of 0.15 eV (each about 6% of a typical one), and at worst by 0.65 eV. In cells four times as large, 9 energies at charge +1 moved by a mean of 0.02 eV (about 1%), 16 at +2 by 0.10 eV (2%), and 10 at higher charges by 0.25 eV (5%), and at worst by 0.53 eV. About a tenth of charged sites have a potential that is centred away from the guest, and can be further off. VASP's r²SCAN, at the same structures, differed from 21 energies of solution by a mean of 0.04 eV (1.5%). A search twice as hard found a site over 0.1 eV lower for 16 of 81 charges, and ended that much higher for 3. Real films have rarer and deeper sites, and other defects, than a few small cells do, and their density may differ.", "film_alone": {"atoms_in_a_cell": {"N": 20, "O": 50, "Si": 40}, "density_g_per_cm3": 2.5, "r²SCAN_permittivity_at_Γ_as_a_median_of_three_cells": {"static": 4.71, "optical": 2.55}, "gap_at_Γ_eV": {"r²SCAN": 4.7, "r²SCAN+rVV10": 4.6, "PBEsol": 4.09, "HSE06": 5.65, "DD-PBE0": 7.7}}, "definitions": "An energy of solution is that of moving one atom from its own crystal (rhombohedral Bi, relaxed in each semilocal method on a dense mesh), or from the vacuum, to the lowest site found in a cell. Any electrons go to or from the middle of that method's gap. A real contact sets another Fermi level, and each eV higher adds the charge × 1 eV, so a negative energy needn't mean that the metal dissolves. A charge is the whole cell's, and needn't be the guest's oxidation state. Its images are corrected by Kumagai and Oba's scheme. Charges from −1 to +3 were tried. A learned potential relaxed over 100 starts in a cell, in its voids and its bonds, and at each charge r²SCAN relaxed the lowest few and some others. The guest replaces no atom, so a slow reaction with the film could end lower. A charge has values only if r²SCAN leaves no loose electron, hole or spin in the film in at least half of the cells, though the film's own bonds may take up or give a pair of electrons. A level under 0 or over the gap lies in a band. Two of the film's atoms count as bonded up to 0.33 Å over their covalent radii's sum, unless both are Si, Ge, B or P and they share two or more N, O or C neighbours. A bond is listed as broken or made only if their distance also changes by over 0.5 Å, and a metal's contacts with metals, Si or Ge aren't listed.", "stablest_charge_at_mid-gap": {"r²SCAN": "0", "r²SCAN+rVV10": "0", "PBEsol": "0", "HSE06": "0", "DD-PBE0": "0"}, "its_mean_energy_of_solution_eV": {"from_its_crystal": {"r²SCAN": 1.44, "r²SCAN+rVV10": 1.24, "PBEsol": 1.64}, "from_the_free_atom": {"r²SCAN": -0.84, "r²SCAN+rVV10": -1.3, "PBEsol": -1.26, "HSE06": -0.64, "DD-PBE0": -0.63}}, "references'_moments_μB": {"the_free_atom": 3.0}, "mean_charge_levels_over_the_valence_edge_eV": {"r²SCAN": {"+3/+2": -0.02, "+2/+1": 1.28, "+1/0": 1.47, "0/−1": 3.26}, "r²SCAN+rVV10": {"+3/+2": -0.02, "+2/+1": 1.28, "+1/0": 1.5, "0/−1": 3.24}, "PBEsol": {"+3/+2": 0.01, "+2/0": 1.15, "0/−1": 2.86}, "HSE06": {"+3/+2": 0.62, "+2/0": 2.0, "0/−1": 3.94}, "DD-PBE0": {"+3/+2": 1.61, "+2/+1": 3.09, "+1/0": 3.13, "0/−1": 5.14}}, "methods_agree_on": {"the_stablest_charge": true, "the_sign_from_its_crystal": true, "the_sign_from_the_free_atom": true}, "by_charge": {"−1": {"mean_from_its_crystal_eV": {"r²SCAN": 2.36, "r²SCAN+rVV10": 2.18, "PBEsol": 2.45}, "mean_from_the_free_atom_eV": {"r²SCAN": 0.08, "r²SCAN+rVV10": -0.36, "PBEsol": -0.45, "HSE06": 0.48, "DD-PBE0": 0.66}, "r²SCAN_lowest_sites": {"cell 1": {"from_its_crystal_eV": 2.94, "charge_correction_in_that_eV": 0.32, "film's_bonds_changed": {"broken": {"Si–N": 1}}, "neighbours_Å": "N 2.23, Si 2.60", "guest's_Bader_charge_e": 0.22, "cell's_moment_μB": 0, "highest_filled_level": {"over_the_film's_valence_edge_eV": 4.35, "share_on_the_guest": 0.63}, "atoms_within_3.6_Å_of_the_guest_xyz": "N -1.32 0.71 1.65; Si -2.13 -1.48 -0.21; O 2.24 -1.03 -2.00; N -0.38 -0.61 -3.10; Si -2.99 0.44 1.59; O -3.40 -0.50 0.32; Si -1.37 0.12 3.22; Si 1.08 -1.56 -3.03"}, "cell 2": {"from_its_crystal_eV": 1.77, "charge_correction_in_that_eV": 0.36, "film's_bonds_changed": {"broken": {"Si–N": 1}}, "neighbours_Å": "N 2.30, Si 2.61, O 2.64, Si 2.94", "guest's_Bader_charge_e": 0.48, "cell's_moment_μB": 0, "highest_filled_level": {"over_the_film's_valence_edge_eV": 2.22, "share_on_the_guest": 0.41}, "lowest_empty_level": {"over_the_film's_valence_edge_eV": 4.92, "share_on_the_guest": 0.27}, "atoms_within_3.6_Å_of_the_guest_xyz": "N -1.98 1.00 -0.61; Si 0.77 2.33 0.90; O 2.31 -0.34 1.24; O 2.03 -1.80 -0.87; Si -0.39 -2.28 1.81; Si -3.02 -0.32 -0.59; O -1.65 -2.65 0.69; O 1.43 1.95 2.32; N 0.14 -1.59 -3.00; O -3.16 -0.79 0.97; Si 3.09 -1.46 0.31; Si -1.99 2.17 -1.80; O 1.87 2.92 -0.12; O -0.52 2.40 -2.52; Si 2.41 0.70 2.52; Si 1.77 -1.93 -2.46"}}}, "0": {"mean_from_its_crystal_eV": {"r²SCAN": 1.44, "r²SCAN+rVV10": 1.24, "PBEsol": 1.64}, "mean_from_the_free_atom_eV": {"r²SCAN": -0.84, "r²SCAN+rVV10": -1.3, "PBEsol": -1.26, "HSE06": -0.64, "DD-PBE0": -0.63}, "r²SCAN_lowest_sites": {"cell 1": {"from_its_crystal_eV": 1.58, "film's_bonds_changed": {"broken": {"Si–N": 1}}, "neighbours_Å": "N 2.17, Si 2.67", "guest's_Bader_charge_e": 0.72, "cell's_moment_μB": 1.0, "guest's_Hirshfeld_moment_μB": 0.77, "highest_filled_level": {"over_the_film's_valence_edge_eV": 1.91, "share_on_the_guest": 0.67}, "lowest_empty_level": {"over_the_film's_valence_edge_eV": 3.51, "share_on_the_guest": 0.65}, "atoms_within_3.6_Å_of_the_guest_xyz": "N -1.33 0.78 1.52; Si -2.21 -1.47 -0.30; O 2.21 -0.92 -2.07; N -0.42 -0.49 -3.13; Si -3.01 0.52 1.49; Si -1.37 0.20 3.12; O -3.40 -0.41 0.20; O -0.47 -1.10 3.32; Si 1.06 -1.45 -3.11"}, "cell 2": {"from_its_crystal_eV": 1.3, "film's_bonds_changed": {"broken": {"Si–N": 1}}, "neighbours_Å": "N 2.21, Si 2.60, O 2.72", "guest's_Bader_charge_e": 0.66, "cell's_moment_μB": 1.0, "guest's_Hirshfeld_moment_μB": 0.69, "highest_filled_level": {"over_the_film's_valence_edge_eV": 1.42, "share_on_the_guest": 0.59}, "lowest_empty_level": {"over_the_film's_valence_edge_eV": 2.92, "share_on_the_guest": 0.58}, "atoms_within_3.6_Å_of_the_guest_xyz": "N -1.94 0.83 -0.67; Si 0.94 2.26 0.88; O 2.30 -0.64 1.30; O 2.00 -2.04 -0.82; Si -2.97 -0.50 -0.59; O -1.19 -2.72 0.91; O 1.48 1.67 2.30; Si -1.91 2.03 -1.84; O -3.07 -1.00 0.97; O -0.44 2.22 -2.54; N 0.19 -1.76 -2.95; O 2.09 2.85 -0.07; Si 2.46 0.43 2.54; Si 3.10 -1.72 0.34"}}}, "+1": {"mean_from_its_crystal_eV": {"r²SCAN": 2.31, "r²SCAN+rVV10": 2.05, "PBEsol": 2.61}, "mean_from_the_free_atom_eV": {"r²SCAN": 0.03, "r²SCAN+rVV10": -0.5, "PBEsol": -0.29, "HSE06": 0.19, "DD-PBE0": 0.09}, "r²SCAN_lowest_sites": {"cell 1": {"from_its_crystal_eV": 2.53, "charge_correction_in_that_eV": 0.31, "film's_bonds_changed": {"broken": {"Si–N": 1}, "made": {"Si–O": 1}}, "neighbours_Å": "N 2.23", "guest's_Bader_charge_e": 0.69, "cell's_moment_μB": 2.0, "guest's_Hirshfeld_moment_μB": 1.49, "highest_filled_level": {"over_the_film's_valence_edge_eV": 1.48, "share_on_the_guest": 0.65}, "lowest_empty_level": {"over_the_film's_valence_edge_eV": 3.32, "share_on_the_guest": 0.64}, "atoms_within_3.6_Å_of_the_guest_xyz": "N -2.15 -0.34 0.52; O 1.48 -0.58 -2.37; Si -2.20 0.06 2.17; N 2.51 1.60 -0.93; O -1.68 1.59 2.21; N -1.25 -0.27 -3.10; Si 0.24 -1.19 -3.25; O -1.30 -0.86 3.12; Si -3.27 -1.35 -0.20; O 0.98 3.40 0.48; Si 2.49 0.71 -2.46"}, "cell 2": {"from_its_crystal_eV": 2.09, "charge_correction_in_that_eV": 0.33, "film's_bonds_changed": {"broken": {"Si–N": 2, "Si–O": 1}, "made": {"Si–O": 2}}, "neighbours_Å": "N 2.22, N 2.27", "guest's_Bader_charge_e": 1.2, "cell's_moment_μB": 0.0, "guest's_Hirshfeld_moment_μB": 0.73, "lowest_empty_level": {"over_the_film's_valence_edge_eV": 2.0, "share_on_the_guest": 0.62}, "atoms_within_3.6_Å_of_the_guest_xyz": "N 2.07 0.74 -0.30; N -0.93 2.03 -0.41; O 1.16 1.90 1.95; Si -1.48 2.07 -1.99; Si -2.02 2.38 0.87; Si 2.53 1.74 1.04; Si 2.96 -0.30 -1.37; O -0.25 -0.76 -3.19; O -3.06 1.13 0.80; O -2.24 0.72 -2.43; O 2.17 -0.88 -2.69"}}}, "+2": {"mean_from_its_crystal_eV": {"r²SCAN": 3.38, "r²SCAN+rVV10": 3.07, "PBEsol": 3.42}, "mean_from_the_free_atom_eV": {"r²SCAN": 1.1, "r²SCAN+rVV10": 0.53, "PBEsol": 0.52, "HSE06": 1.01, "DD-PBE0": 0.85}, "r²SCAN_lowest_sites": {"cell 1": {"from_its_crystal_eV": 3.17, "charge_correction_in_that_eV": 1.27, "film's_bonds_changed": {"broken": {"Si–N": 1}, "made": {"Si–O": 1}}, "neighbours_Å": "N 2.15, N 2.60", "guest's_Bader_charge_e": 1.28, "cell's_moment_μB": 1.0, "guest's_Hirshfeld_moment_μB": 0.74, "highest_filled_level": {"over_the_film's_valence_edge_eV": 0.44, "share_on_the_guest": 0.62}, "lowest_empty_level": {"over_the_film's_valence_edge_eV": 2.03, "share_on_the_guest": 0.64}, "atoms_within_3.6_Å_of_the_guest_xyz": "N -1.35 -1.31 1.05; N -0.46 -1.17 -2.28; O -0.59 0.51 2.66; O 2.23 -1.52 -1.63; O 1.79 2.34 1.15; Si -1.30 -0.97 2.74; N -1.65 1.66 -2.37; N 3.33 0.62 -0.26; Si -1.19 0.18 -3.18; Si -2.52 -2.35 0.42; Si 1.05 -2.17 -2.55"}, "cell 2": {"from_its_crystal_eV": 3.58, "charge_correction_in_that_eV": 1.24, "film's_bonds_changed": {"broken": {"Si–N": 2, "Si–O": 1}, "made": {"Si–O": 2}}, "neighbours_Å": "N 2.25, N 2.25", "guest's_Bader_charge_e": 1.21, "cell's_moment_μB": 1.0, "guest's_Hirshfeld_moment_μB": 0.73, "highest_filled_level": {"over_the_film's_valence_edge_eV": -0.31, "share_on_the_guest": 0.64}, "lowest_empty_level": {"over_the_film's_valence_edge_eV": 1.33, "share_on_the_guest": 0.62}, "atoms_within_3.6_Å_of_the_guest_xyz": "N 2.15 0.63 -0.24; N -0.87 2.04 -0.39; O 1.22 1.86 1.96; Si -1.43 2.08 -1.98; Si -1.96 2.40 0.89; O -0.19 -0.78 -3.16; Si 2.59 1.72 1.06; O -2.18 0.71 -2.40; O -3.01 1.15 0.80; Si 3.01 -0.31 -1.39"}}}, "+3": {"mean_from_its_crystal_eV": {"r²SCAN": 5.74, "r²SCAN+rVV10": 5.39, "PBEsol": 5.45}, "mean_from_the_free_atom_eV": {"r²SCAN": 3.46, "r²SCAN+rVV10": 2.84, "PBEsol": 2.55, "HSE06": 3.21, "DD-PBE0": 3.09}, "r²SCAN_lowest_sites": {"cell 1": {"from_its_crystal_eV": 5.36, "charge_correction_in_that_eV": 2.84, "film's_bonds_changed": {"broken": {"Si–N": 1}, "made": {"Si–O": 1}}, "neighbours_Å": "N 2.11, N 2.42, N 2.74", "guest's_Bader_charge_e": 1.78, "cell's_moment_μB": 0, "lowest_empty_level": {"over_the_film's_valence_edge_eV": 0.18, "share_on_the_guest": 0.57}, "atoms_within_3.6_Å_of_the_guest_xyz": "N -1.08 -1.35 1.21; N -0.24 -1.32 -2.01; N -1.32 1.40 -1.95; O -0.36 0.42 2.92; Si -0.96 -0.01 -2.98; O 2.38 -1.60 -1.29; O -2.87 1.63 0.14; Si -1.04 -1.06 2.96; O 2.04 2.21 1.44; Si -2.27 -2.49 0.66; Si 1.31 -2.33 -2.27; O 1.08 2.76 -2.03; N 3.56 0.47 0.04"}, "cell 2": {"from_its_crystal_eV": 6.13, "charge_correction_in_that_eV": 2.87, "film's_bonds_changed": {"broken": {"Si–N": 2, "Si–O": 1}, "made": {"Si–O": 2}}, "neighbours_Å": "N 2.16, N 2.17, O 2.41", "guest's_Bader_charge_e": 1.79, "cell's_moment_μB": 0, "lowest_empty_level": {"over_the_film's_valence_edge_eV": -0.31, "share_on_the_guest": 0.58}, "atoms_within_3.6_Å_of_the_guest_xyz": "N 2.08 0.45 -0.39; N -0.96 1.90 -0.44; O 0.95 1.39 1.72; Si 2.51 1.50 0.96; O -0.24 -0.83 -3.04; Si -2.10 2.24 0.83; Si -1.56 1.93 -2.05; O -2.28 0.53 -2.38; O -3.12 0.99 0.72; Si 2.98 -0.56 -1.49; Si -0.02 1.85 3.01"}}}}, "doubts": ["Some of these results are doubtful; see the notes after them."], "notes_on_the_results": {"doubts": ["At charge +1 in cell 2, in r²SCAN, r²SCAN+rVV10, PBEsol, HSE06 and DD-PBE0, much of the spin lies in the film, away from the guest.", "At charge +1 in cell 2, the state in r²SCAN, r²SCAN+rVV10 and PBEsol has a moment of about 0 μB, but the structure was found with 2.", "At charge +1 in cell 2, the program questions the state or energy in r²SCAN, r²SCAN+rVV10 and PBEsol (cancelled_moments)."]}, "run_times": ["the guest's starting places, by geometry alone, 2 runs: 10 to 12 s each on 4 vCPUs (AMD EPYC 9755).", "relaxations with a learned potential, and not DFT, 20 runs (111 atoms): 4 to 22 s each on one shared H100.", "relaxations at each charge, in r²SCAN at the searches' cutoff, in our DFT code, 2 runs (111 atoms): 125 to 153 s each on one H100.", "single points in r²SCAN, then r²SCAN+rVV10, then PBEsol, with the search for lower states, in our DFT code, 12 runs (110 to 111 atoms): 59 to 426 s each on 8 vCPUs (AMD EPYC, AMD EPYC 9755).", "single points in HSE06, then DD-PBE0, with the search for lower states, in our DFT code, 2 runs (110 atoms): 13 s each on one H200.", "single points in HSE06, then DD-PBE0, with the search for lower states, in our DFT code, 10 runs (111 atoms): 15 to 34 s each on one H100.", "relaxations of the film with the guest taken out, in r²SCAN at the searches' cutoff, in our DFT code, 2 runs (110 atoms): 412 to 893 s each on 4 vCPUs (AMD EPYC 9755).", "single points in r²SCAN, with the search for lower states, in our DFT code (110 atoms): 200 s on 8 vCPUs (AMD EPYC 9755).", "the free atom in r²SCAN, in our DFT code (1 atoms): 50 s on 8 vCPUs (AMD EPYC).", "the free atom in r²SCAN+rVV10, in our DFT code (1 atoms): 84 s on 8 vCPUs (AMD EPYC).", "the free atom in PBEsol, in our DFT code (1 atoms): 26 s on 8 vCPUs (AMD EPYC).", "the free atom in HSE06, in our DFT code (1 atoms): 40 s on 8 vCPUs (AMD EPYC).", "the free atom in DD-PBE0, in our DFT code (1 atoms): 40 s on 8 vCPUs (AMD EPYC 9755).", "the guest's own crystal, relaxed in r²SCAN, in our DFT code (2 atoms): 26 s on 8 vCPUs (AMD EPYC).", "the guest's own crystal, relaxed in r²SCAN+rVV10, in our DFT code (2 atoms): 35 s on 8 vCPUs (AMD EPYC).", "the guest's own crystal, relaxed in PBEsol, in our DFT code (2 atoms): 16 s on 8 vCPUs (AMD EPYC)."]}